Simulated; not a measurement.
{"formula": "C22H32NiO4P2S4", "space_group": "P-1", "property": "electric field gradients and quadrupole couplings", "method": {"name": "r²SCAN+rVV10", "program": "our DFT code", "known_error": "In our tests on 74 crystals, 83 quadrupole couplings of various elements lay typically 10% from the measured ones, and within 25% four times in five, though small ones can be far off."}, "notes": ["The gradients are for atoms at rest. Vzz is the tensor's principal value of largest size. A coupling is the size of eQVzz/h, for the isotope's tabulated quadrupole moment Q (Stone, IAEA, INDC(NDS)-0833, 2021). A site's number counts its element's sites in the structure's order.", "The gradient at Ni is less sure than the known error says. In our repeats of gradients over 0.3 × 10²¹ V/m² that passed our other checks, our DFT code's and VASP's sizes differed by over a quarter at 17 of 48 sites of Ni and 12 of 44 of Ir, against 4% of all others.", "Our tests had no ²H. Where water or a CH₃, NH₃ or NH₄ group turns, a measured coupling is an average, and can be far smaller."], "caution": "Some of these results are doubtful; see the notes after them.", "structure": {"cell": {"a": 7.776, "b": 8.308, "c": 11.043, "alpha": 111.63, "beta": 100.78, "gamma": 92.73}, "sites": [["Ni", "1a", 0, 0, 0], ["H", "2i", 0.1034, 0.4675, 0.8375], ["H", "2i", 0.0872, 0.4346, 0.3174], ["H", "2i", 0.1191, 0.0644, 0.3997], ["H", "2i", 0.1515, 0.4396, 0.5231], ["H", "2i", 0.2284, 0.71, 0.0371], ["H", "2i", 0.3146, 0.9654, 0.5561], ["H", "2i", 0.3364, 0.3876, 0.4489], ["H", "2i", 0.3505, 0.5649, 0.749], ["H", "2i", 0.3077, 0.0355, 0.1571], ["H", "2i", 0.3465, 0.6677, 0.1726], ["H", "2i", 0.3794, 0.3449, 0.6643], ["H", "2i", 0.4162, 0.9994, 0.2988], ["H", "2i", 0.3963, 0.5714, 1.0128], ["H", "2i", 0.469, 0.8744, 0.7675], ["H", "2i", 0.4881, 0.1399, 0.975], ["H", "2i", 0.4629, 0.4847, 0.3215], ["C", "2i", 0.0086, 0.1943, 0.7276], ["C", "2i", -0.0145, 0.6286, 0.2498], ["C", "2i", 0.0942, 0.5725, 0.3369], ["C", "2i", 0.1127, 0.9267, 0.3822], ["C", "2i", 0.2118, 0.6949, 0.4486], ["C", "2i", 0.2226, 0.8721, 0.4694], ["C", "2i", 0.2925, 0.4773, 0.5351], ["C", "2i", 0.3582, 0.6887, 0.0823], ["C", "2i", 0.3965, 0.476, 0.6642], ["C", "2i", 0.434, 0.0128, 0.207], ["C", "2i", 0.5114, 0.1525, 0.8839], ["P", "2i", 0.1583, 0.1317, 0.8412], ["O", "2i", 0.3186, 0.6526, 0.5404], ["O", "2i", 0.3419, 0.1818, 0.8127], ["S", "2i", 0.1062, 0.8813, 0.8179], ["S", "2i", 0.1421, 0.2564, 0.0323]], "relaxed_in": "r²SCAN+rVV10", "starting_structure": "a measured one from the Crystallography Open Database"}, "values": {"sites": {"Ni": {"Vzz_1e21_V_per_m2": -19.5, "asymmetry": 0.04, "isotope": "61Ni", "quadrupole_coupling_size_MHz": 76.5, "highest_NQR_line_MHz": 38.2}, "H1": {"Vzz_1e21_V_per_m2": 2.84, "asymmetry": 0.07, "isotope": "2H", "quadrupole_coupling_size_MHz": 0.197, "highest_NQR_line_MHz": 0.151}, "H2": {"Vzz_1e21_V_per_m2": 2.87, "asymmetry": 0.09, "isotope": "2H", "quadrupole_coupling_size_MHz": 0.198, "highest_NQR_line_MHz": 0.153}, "H3": {"Vzz_1e21_V_per_m2": 2.85, "asymmetry": 0.06, "isotope": "2H", "quadrupole_coupling_size_MHz": 0.197, "highest_NQR_line_MHz": 0.151}, "H4": {"Vzz_1e21_V_per_m2": 2.62, "asymmetry": 0.08, "isotope": "2H", "quadrupole_coupling_size_MHz": 0.181, "highest_NQR_line_MHz": 0.14}, "H5": {"Vzz_1e21_V_per_m2": 2.73, "asymmetry": 0.03, "isotope": "2H", "quadrupole_coupling_size_MHz": 0.189, "highest_NQR_line_MHz": 0.143}, "H6": {"Vzz_1e21_V_per_m2": 2.88, "asymmetry": 0.07, "isotope": "2H", "quadrupole_coupling_size_MHz": 0.199, "highest_NQR_line_MHz": 0.153}, "H7": {"Vzz_1e21_V_per_m2": 2.62, "asymmetry": 0.08, "isotope": "2H", "quadrupole_coupling_size_MHz": 0.181, "highest_NQR_line_MHz": 0.139}, "H8": {"Vzz_1e21_V_per_m2": 2.8, "asymmetry": 0.03, "isotope": "2H", "quadrupole_coupling_size_MHz": 0.193, "highest_NQR_line_MHz": 0.146}, "H9": {"Vzz_1e21_V_per_m2": 2.73, "asymmetry": 0.03, "isotope": "2H", "quadrupole_coupling_size_MHz": 0.189, "highest_NQR_line_MHz": 0.143}, "H10": {"Vzz_1e21_V_per_m2": 2.79, "asymmetry": 0.03, "isotope": "2H", "quadrupole_coupling_size_MHz": 0.193, "highest_NQR_line_MHz": 0.146}, "H11": {"Vzz_1e21_V_per_m2": 2.79, "asymmetry": 0.03, "isotope": "2H", "quadrupole_coupling_size_MHz": 0.193, "highest_NQR_line_MHz": 0.146}, "H12": {"Vzz_1e21_V_per_m2": 2.8, "asymmetry": 0.03, "isotope": "2H", "quadrupole_coupling_size_MHz": 0.193, "highest_NQR_line_MHz": 0.146}, "H13": {"Vzz_1e21_V_per_m2": 2.83, "asymmetry": 0.03, "isotope": "2H", "quadrupole_coupling_size_MHz": 0.196, "highest_NQR_line_MHz": 0.148}, "H14": {"Vzz_1e21_V_per_m2": 2.8, "asymmetry": 0.03, "isotope": "2H", "quadrupole_coupling_size_MHz": 0.193, "highest_NQR_line_MHz": 0.146}, "H15": {"Vzz_1e21_V_per_m2": 2.59, "asymmetry": 0.08, "isotope": "2H", "quadrupole_coupling_size_MHz": 0.179, "highest_NQR_line_MHz": 0.138}, "H16": {"Vzz_1e21_V_per_m2": 2.83, "asymmetry": 0.03, "isotope": "2H", "quadrupole_coupling_size_MHz": 0.195, "highest_NQR_line_MHz": 0.148}, "C1": {"Vzz_1e21_V_per_m2": -1.35, "asymmetry": 0.64}, "C2": {"Vzz_1e21_V_per_m2": 3.2, "asymmetry": 0.07}, "C3": {"Vzz_1e21_V_per_m2": 1.98, "asymmetry": 0.23}, "C4": {"Vzz_1e21_V_per_m2": 3.19, "asymmetry": 0.12}, "C5": {"Vzz_1e21_V_per_m2": -3.67, "asymmetry": 0.12}, "C6": {"Vzz_1e21_V_per_m2": 2.03, "asymmetry": 0.26}, "C7": {"Vzz_1e21_V_per_m2": 4.6, "asymmetry": 0.06}, "C8": {"Vzz_1e21_V_per_m2": 0.72, "asymmetry": 0.3}, "C9": {"Vzz_1e21_V_per_m2": 0.73, "asymmetry": 0.06}, "C10": {"Vzz_1e21_V_per_m2": 0.81, "asymmetry": 0.4}, "C11": {"Vzz_1e21_V_per_m2": 5.53, "asymmetry": 0.05}, "P": {"Vzz_1e21_V_per_m2": -4.33, "asymmetry": 0.98}, "O1": {"Vzz_1e21_V_per_m2": 16.9, "asymmetry": 0.63, "Vzz_axis": "at 30° to its shortest bond (to C)", "isotope": "17O", "quadrupole_coupling_size_MHz": 10.4, "highest_NQR_line_MHz": 2.94}, "O2": {"Vzz_1e21_V_per_m2": 14.1, "asymmetry": 0.6, "Vzz_axis": "at 23° to its shortest bond (to C)", "isotope": "17O", "quadrupole_coupling_size_MHz": 8.73, "highest_NQR_line_MHz": 2.47}, "S1": {"Vzz_1e21_V_per_m2": -14.5, "asymmetry": 1.0, "isotope": "33S", "quadrupole_coupling_size_MHz": 24.4, "highest_NQR_line_MHz": 14.1}, "S2": {"Vzz_1e21_V_per_m2": -15.2, "asymmetry": 0.9, "isotope": "33S", "quadrupole_coupling_size_MHz": 25.4, "highest_NQR_line_MHz": 14.3}}}, "ground_state": {"method": "r²SCAN+rVV10", "program": "our DFT code", "energy_above_hull_meV_per_atom": 132, "magnetic_order": "none"}, "notes_on_the_results": {"notes": ["By Löwdin's projections, O1's p orbital along the axis of Vzz holds 1.25 electrons, and the two across it 1.72 each on average; O2's p orbital along the axis of Vzz holds 1.36 electrons, and the two across it 1.76 each on average. These counts move charge from anions to cations, so they compare only between sites with like neighbours, and to about 0.03 electron. In our tests such counts followed large changes of a gradient, but not always those of about 10%.", "Where the asymmetry is near 1, Vzz's sign and axis say little.", "The remaining notes are on the crystal's structure and ground state.", "Its volume ends 7% smaller than in the measured structure from which it began. The calculation leaves out thermal and zero-point expansion.", "In our tests on crystals of molecules, so narrow a gap in r²SCAN+rVV10 was typically 40 to 50% narrower than HSE06's."]}, "run_times": {"this_property": ["Our DFT code, r²SCAN+rVV10 single point with electric field gradients (65 atoms, 72 k-points): 33 s on 16 vCPUs (AMD EPYC).", "Our DFT code, r²SCAN+rVV10 single point (65 atoms, 72 k-points): 53 s on 16 vCPUs (AMD EPYC).", "Together these used 23 vCPU-minutes."]}}